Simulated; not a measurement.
{"formula": "Sr6Au3Zn", "space_group": "P2_1/m", "property": "plasma frequency and Fermi velocity", "method": {"name": "r²SCAN", "program": "The DFT code and BoltzTraP2 26.3.1", "known_error": "In our tests on 28 metals, its plasma frequencies missed the measured ones by 13% in the median and were mostly too high, most of all in the magnets Fe and FeSn, at 1.7 and 2.6 times the measured."}, "notes": ["BoltzTraP2 interpolated the bands from 4578 irreducible k-points. The sums over the Fermi surface are at 300 K, without spin–orbit coupling. The plasma frequency is Drude's, unscreened. All electrons are taken to have one mean free path λ, which isn't calculated. Correlations that make electrons heavier are left out."], "structure": {"cell": {"a": 11.745, "b": 4.533, "c": 14.41, "beta": 111.81}, "sites": [["Sr", "2e", 0.0149, 0.25, 0.3902], ["Sr", "2e", 0.0637, 0.25, 0.9074], ["Sr", "2e", 0.3893, 0.25, 0.5799], ["Sr", "2e", 0.6589, 0.25, 0.9075], ["Sr", "2e", 0.6596, 0.25, 0.1956], ["Sr", "2e", 0.7491, 0.25, 0.6776], ["Au", "2e", 0.1636, 0.25, 0.1539], ["Au", "2e", 0.4116, 0.25, 0.9696], ["Au", "2e", 0.809, 0.25, 0.4774], ["Zn", "2e", 0.4151, 0.25, 0.2725]], "relaxed_in": "r²SCAN", "starting_structure": "a calculated one from the Alexandria database"}, "values": {"plasma_frequency_eV": 1.85, "rms_fermi_velocity_1e5_m_per_s": 2.67, "resistivity_times_mean_free_path_1e-16_ohm_m2": 42.7, "lowest_plasma_frequency_eV": 1.54, "highest_plasma_frequency_eV": 2.25, "resistivity_times_mean_free_path_along_best_axis_1e-16_ohm_m2": 30.9, "resistivity_times_mean_free_path_along_worst_axis_1e-16_ohm_m2": 55.0}, "ground_state": {"method": "r²SCAN", "program": "dft", "energy_above_hull_meV_per_atom": 62, "magnetic_order": "none"}, "notes_on_the_results": {"notes": ["The plasma frequency is 2.25 eV along b, 1.68 at 2° from [101] and 1.54 at 11° from [10−1], with a root mean square of 1.85. On their own k-mesh, these sums have 0.65 states per eV and atom at the Fermi level.", "The resistivity times λ is 30.9 × 10⁻¹⁶ Ω m² along b, 50.9 along [101] and 55.0 at 14° from [10−1], with a harmonic mean of 42.7."]}, "run_times": {"this_property": ["r²SCAN single point with band energies, 17 runs (20 atoms, 70 k-points): from 34 s (bands at 39 k-points) to 5.7 min (bands at 763 k-points) on 16 vCPUs (Intel Xeon), summing to 49 min.", "BoltzTraP2, band interpolation and Boltzmann transport, 5 runs (20 atoms, 12 bands): from 2 s (39 irreducible k-points) to 12 s (1,652 irreducible k-points) on 4 vCPUs (AMD EPYC), summing to 22 s.", "BoltzTraP2, band interpolation and Boltzmann transport (20 atoms, 12 bands, 4,578 irreducible k-points): 43 s on 32 vCPUs (AMD EPYC).", "Together these used 13 vCPU-hours."]}}